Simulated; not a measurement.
{"formula": "Pb2CuPuO8", "space_group": "C2/m", "property": "refractive index and optical absorption", "method": {"name": "r²SCAN by independent particles, moved to HSE06's gap, without excitons, local fields, phonons or spin–orbit coupling", "program": "dft", "known_error": "We have no test on magnets, and in our tests on 54 other crystals with direct gaps over 1.2 eV, it missed the refractive index measured below the gap by 3% on average."}, "notes": ["Spin–orbit coupling, which is left out, splits a partly filled f shell, and may change the gap and this spectrum markedly.", "The onsets share the error of HSE06's gap. We have no test on such magnets, and in our tests on four magnetic dioxides of actinides HSE06 missed the measured gap by 0.3 eV on average.", "The remaining notes are on the crystal's structure and ground state.", "A partly filled 5f shell has several states in r²SCAN, and a calculation can end in one that is up to 0.1 eV per atom above the lowest, with another gap and another ranking of the magnetic orders.", "r²SCAN puts the filled 5f levels of plutonium too high and the empty ones too low, so the real gap may be much wider than r²SCAN's, as it was by 1.5 to 2 eV in our tests of three dioxides.", "r²SCAN can choose the wrong magnetic order, or give one to a crystal that really has none."], "caution": "Some of these results are doubtful; see the notes after them.", "structure": {"cell": {"a": 7.367, "b": 6.988, "c": 6.514, "beta": 96.83}, "sites": [["Pb", "4i", 0.4569, 0, 0.2365], ["Cu", "2a", 0, 0, 0], ["Pu", "2c", 0, 0, 0.5], ["O", "4g", 0, 0.2933, 0], ["O", "4h", 0, 0.3102, 0.5], ["O", "4i", 0.1672, 0, 0.241], ["O", "4i", 0.2007, 0, 0.6942]], "relaxed_in": "r²SCAN", "starting_structure": "a calculated one from the Alexandria database"}, "values": {"refractive_index_at_long_wavelengths": 2.48, "electronic_permittivity": 6.16, "refractive_index_at_589_nm": 2.97, "refractive_index_at_589_nm_by_polarisation": {"at 7° from a": 2.44, "nearly perpendicular to the ab plane": 2.74, "nearly perpendicular to the ac plane": 3.61}, "birefringence_at_long_wavelengths": 0.502, "birefringence_at_589_nm": 1.173, "abbe_number": null, "onset_of_direct_absorption_at_1_per_μm_eV": 2.19, "onset_above_band_gap_eV": 0.1, "onset_of_direct_absorption_at_10_per_μm_eV": 2.37, "direct_absorption_at_589_nm_per_μm": 0, "efficiency_of_an_ideal_solar_cell_0.5_μm_thick_by_direct_absorption_percent": 17.5}, "ground_state": {"method": "r²SCAN", "program": "dft", "energy_above_hull_meV_per_atom": 63, "magnetic_order": "antiferromagnetic"}, "notes_on_the_results": {"notes": ["Every transition is moved up by 1.49 eV, which makes the least direct gap 2.19 eV, as in HSE06. The band gap in HSE06 is 2.09 eV, and without phonons nothing is absorbed between the two.", "The transition across r²SCAN's least direct gap is weak: its Kane energy 2|p|²/m is 0.24 eV, as a mean over polarisations. No transition at that point up to 3.0 eV higher has a mean Kane energy of 1 eV.", "Some polarisation reaches 1 per μm at 2.19 eV, and at 2.41 eV all of them do, a spread of 0.22 eV. The first polarisation lies at 35° from b and the last at 37° from c, 78° apart.", "Up to 9 eV, the mean ε₂, smoothed by 0.1 eV, has peaks of 6.9 at 2.7 eV and 4.8 at 5.9 eV.", "The mean index rises by 0.3809 from 656 to 486 nm, for an Abbe number of 5.2, which doesn't count, since the crystal absorbs at or near those wavelengths.", "Sunlight (AM1.5G) offers 12.7 mA/cm² above the band gap of 2.09 eV, of which a film 500 nm thick on a mirror, with no reflection at its front, absorbs 10.7 by direct transitions. With only the radiative loss of a perfect absorber with that gap, a film's efficiency would be 17.5%. That is as uncertain as the absorption near the edge.", "The shift exceeds the gap that it corrects, so the strength of the absorption near the edge is uncertain. Where that absorption is strong, the index is uncertain too, even at long wavelengths. In a magnet one shift for all transitions is crude, and those within an ion's own shell, which colour many such crystals, are missing. Its magnetic order, with its orbitals, has less symmetry than the given structure, and so adds to any difference between polarisations. Domains, or warmth, would average that part out. With Pb and Pu, spin–orbit coupling could lower the edge by anything from almost nothing to about 1.2 eV, and no value from this spectrum is corrected for that. If p, d or f levels of Pb and Pu form a band edge, spin–orbit coupling mixes them, which can brighten a weak or forbidden transition, though not one that parity forbids, and can shrink the spread between polarisations. r²SCAN misplaces the f levels of Pu, so the transitions from or to them are unreliable.", "The remaining notes are on the crystal's structure and ground state.", "The ground state's moments on plutonium are the spins alone, without the orbital moments that spin–orbit coupling brings. The real moments on plutonium, and their order, may be quite different, or they may vanish."]}, "run_times": {"this_property": ["HSE06 single point with band energies, 2 runs (24 atoms, 24 k-points, bands at 7 k-points, spin-polarised): 14 to 16 min each on 16 vCPUs (Intel Xeon).", "PBEsol+U single point, 2 runs (24 atoms, 12 k-points, spin-polarised): 76 to 85 s each on 4 vCPUs (Intel Xeon).", "PBEsol+U search for the lowest filling of the orbitals (24 atoms, 12 k-points, spin-polarised, light settings): 3.5 min on 4 vCPUs (Intel Xeon).", "r²SCAN single point with independent-particle optics, 2 runs (24 atoms, 128 k-points, spin-polarised): 3.5 min (1 k-point for the optics, 55 empty bands) and 48 min (96 empty bands, k·p interpolation between the k-points) on 16 vCPUs (Intel Xeon).", "Together these used 22 vCPU-hours."]}}